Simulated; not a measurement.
{"material": "amorphous SiO₂/largely crystalline HfO₂ with an oxide layer of 50% Ba and 50% Nd", "family": "dipole layers between amorphous silica and largely crystalline hafnia", "design": {"dopant": "Ba", "codopant": "Nd", "share": 50}, "added_cations_1e14_per_cm2": {"Ba": 3.63, "Nd": 3.63}, "method": "Learned potentials made this structure. NEP89 quenched the two films, and PET-MAD relaxed them, and then, with every mass set to 25 u, melted the middle of the stack at 5000 K, held it at 3200 K for 4.5 ps, cooled it to 1400 K in 9 ps and then to 100 K, and relaxed it. r²SCAN in our DFT code at 500 eV (PAW, Γ point, dipole correction) then relaxed it for up to 12 steps, towards 0.12 eV/Å. Atoms tagged 0 stayed where the potentials put them, and those tagged 2 moved as one body. The undoped stacks' and crystalline oxides' values were calculated beforehand in our DFT code, with the same PAW files. A threshold shift is the vacuum step of a blank, which is the same stack with a layer of HfO₂, less this stack's. The learned potential is poor for open 4f shells, so it melted La in place of Nd, and only the DFT relaxation tells the two apart. There Nd is trivalent, with its 4f electrons held in the core, so their levels are left out of the gap.", "check_against_measurements": "This method missed its check: for six elements, differences between mean shifts were 0.32 V off, where 0.25 was allowed and predicting no change gives 0.44. That supports a large change's direction, and not its size. The other quantities are unchecked. No measured shift was compared for Ba. No measured shift was compared for Nd.", "limits": "There is no silicon channel, gate metal or fixed charge, and the layer was put at the interface by hand. The potentials have no explicit long-range electrostatics. PET-MAD's energies favour large dipoles more than r²SCAN's do, so it probably exaggerates differences between layers. The slab's free faces can set its gap. The melt's height is fixed by an assumed volume for each oxide, which the added thickness mostly repeats.", "note": "This is one small glass. Its step scatters from glass to glass by 0.6 to 1.2 V, depending on the layer, so only the mean of many is a prediction. A state's shares are as our DFT code divides it among the atoms, and another division would give other shares.", "caution": "Some of these results are doubtful; see the notes after them.", "zero_of_the_shifts": "The blank only adds HfO₂ to HfO₂, which should shift nothing, yet its vacuum step lies 0.26 ± 0.05 V from that of the stack with no layer, for an unknown cause. So the zero of these shifts is unsure by about that much, and those from the blank were mostly more negative than the measured ones.", "threshold_shift_of_all_cells_V": {"mean": -1.04, "standard_error": 0.076, "cells": 128, "mean_from_the_stack_with_no_layer": -0.775}, "r2SCAN": {"vacuum_step_hafnia_less_silica_eV": -1.075, "slab_gap_eV": 4.395, "highest_filled_state_shares": {"O": 0.95, "Si": 0.02, "Hf": 0.0, "Nd": 0.01, "Ba": 0.02}, "lowest_empty_state_shares": {"O": 0.5, "Si": 0.01, "Hf": 0.41, "Nd": 0.06, "Ba": 0.02}, "threshold_shift_V": -0.469, "largest_force_left_eV_per_angstrom": 0.105, "dopants": {"Ba": {"effective_coordination_number": 6.04, "oxygen_bond_angstrom": 2.759, "share_of_its_oxygens_on_Si": 0.68, "share_of_its_oxygens_on_Hf": 0.42}, "Nd": {"effective_coordination_number": 6.31, "oxygen_bond_angstrom": 2.409, "share_of_its_oxygens_on_Si": 0.4, "share_of_its_oxygens_on_Hf": 0.68}}, "Si_O_Si_bridges": 41, "oxygens_on_one_Si": 14, "O_O_bonds": 0}, "structure_from_the_learned_potentials": {"cell_angstrom": [10.5, 10.5, 30.0], "elements": "O Si Si Si O O O Si O O O O O O O Si O O Si Si O O Si O O Si O O Si O Si O Si O Si O O O Si O O O O O Si Si O O O Si O O O O Si O O Si O O O O O Si O Si O Si Si Si O O O O O Hf O Hf O O Hf Hf Hf Hf Hf O O O Hf O O O O Hf O Hf O O O O O O O O O O O O O Hf O Hf Hf O Hf Hf O O O O Hf Hf O O O Hf O O Hf O Hf Hf Hf O O O Hf O O O O Hf O O Nd Ba O O O Nd O Ba Nd O Ba O O Ba Nd O O O", "tags": "111010100110101011000100100011101000011111101111011010101000010100111010111121111111212121222221221212221222122122211111211122211122221122122121111111111111111111", "positions_angstrom": [[10.464, 4.646, 11.32], [7.512, 9.448, 10.488], [0.168, 9.07, 12.604], [6.634, 8.382, 7.694], [5.399, 0.496, 13.11], [3.826, 2.789, 9.009], [9.953, 1.359, 15.117], [9.465, 2.589, 8.462], [0.504, 2.255, 7.998], [9.007, 5.613, 13.327], [0.502, 8.139, 11.228], [0.215, 10.23, 7.956], [7.181, 8.412, 11.724], [9.564, 5.928, 6.275], [6.764, 0.335, 10.916], [0.152, 10.073, 6.32], [0.564, 2.345, 12.267], [7.593, 4.625, 11.397], [8.408, 1.641, 6.026], [4.251, 2.934, 7.47], [5.741, 6.997, 7.696], [1.677, 6.38, 16.673], [5.97, 5.375, 7.617], [7.142, 5.053, 6.554], [9.472, 8.484, 13.561], [5.689, 0.572, 6.288], [8.088, 7.968, 7.151], [10.138, 7.206, 8.585], [0.006, 1.314, 11.13], [5.471, 7.338, 13.361], [6.195, 4.958, 10.641], [8.391, 1.663, 7.66], [3.902, 2.882, 10.602], [6.766, 9.087, 9.137], [2.854, 0.858, 6.333], [1.548, 0.157, 5.661], [4.211, 0.313, 5.618], [1.257, 0.862, 10.178], [9.861, 7.789, 10.103], [1.598, 4.464, 13.486], [5.564, 6.462, 10.907], [7.862, 3.027, 15.395], [2.526, 3.556, 11.158], [4.683, 4.481, 7.17], [9.036, 5.35, 11.737], [2.695, 5.06, 16.891], [4.749, 9.122, 11.382], [9.465, 2.074, 10.068], [3.076, 2.492, 6.408], [5.592, 0.724, 14.679], [8.941, 6.642, 10.766], [6.43, 4.784, 9.053], [9.042, 9.212, 10.058], [9.149, 4.119, 8.066], [5.659, 7.808, 11.84], [2.651, 0.53, 7.943], [1.478, 9.132, 13.538], [9.586, 7.378, 7.052], [9.504, 0.503, 5.627], [8.792, 3.213, 5.627], [6.974, 1.133, 5.437], [4.191, 1.336, 11.066], [6.045, 9.573, 6.782], [5.249, 0.206, 11.562], [5.433, 1.809, 7.324], [8.686, 4.574, 6.572], [10.103, 0.04, 12.033], [8.431, 1.548, 15.554], [1.187, 3.858, 12.07], [1.196, 0.878, 8.577], [7.239, 0.486, 14.975], [10.424, 8.464, 6.155], [8.353, 1.107, 17.147], [8.35, 2.883, 20.874], [6.516, 2.888, 18.832], [8.097, 6.437, 18.059], [10.138, 1.492, 22.748], [3.072, 4.197, 20.392], [4.767, 5.401, 20.515], [8.215, 5.398, 20.156], [4.942, 1.459, 19.412], [10.023, 4.382, 20.283], [10.306, 9.324, 20.413], [6.573, 9.201, 20.536], [6.638, 5.271, 24.136], [1.415, 7.98, 20.857], [4.889, 9.223, 24.501], [4.964, 2.868, 20.967], [4.889, 7.855, 23.031], [1.328, 5.403, 20.238], [3.133, 4.021, 22.551], [6.637, 6.739, 22.742], [10.141, 4.02, 22.554], [10.137, 5.27, 24.139], [3.135, 1.491, 22.745], [3.756, 9.798, 17.171], [4.885, 3.974, 24.501], [1.39, 9.22, 24.502], [4.857, 7.996, 20.74], [10.136, 6.739, 22.746], [6.973, 0.282, 19.405], [1.39, 3.973, 24.513], [1.387, 1.162, 24.563], [8.387, 1.166, 24.562], [9.721, 0.47, 19.463], [8.384, 6.418, 24.56], [6.644, 4.018, 22.553], [4.888, 1.164, 24.555], [2.104, 0.135, 16.534], [4.888, 2.605, 23.03], [6.645, 9.268, 22.548], [8.364, 1.819, 19.101], [1.387, 7.854, 23.028], [1.386, 6.416, 24.56], [8.388, 7.857, 23.028], [1.285, 6.876, 18.793], [6.792, 7.914, 18.951], [1.431, 0.054, 20.624], [5.192, 0.708, 17.521], [2.993, 8.198, 18.757], [10.138, 0.017, 24.134], [3.052, 9.425, 20.478], [3.985, 5.123, 15.92], [7.74, 5.521, 16.309], [3.139, 6.74, 22.746], [6.64, 0.02, 24.132], [10.14, 9.269, 22.547], [0.099, 8.461, 18.602], [6.493, 4.32, 20.362], [8.45, 8.478, 20.928], [1.387, 2.607, 23.037], [8.39, 2.609, 23.035], [3.137, 0.016, 24.132], [8.393, 3.974, 24.512], [4.94, 8.08, 17.202], [9.879, 3.142, 18.708], [3.136, 5.269, 24.137], [6.641, 1.491, 22.743], [3.437, 2.836, 18.975], [4.889, 6.416, 24.563], [8.391, 9.223, 24.504], [4.827, 6.92, 18.914], [3.137, 9.268, 22.546], [1.348, 2.96, 20.817], [6.916, 9.621, 17.154], [10.081, 4.408, 15.604], [3.276, 0.249, 18.931], [4.848, 9.953, 15.369], [4.87, 0.002, 20.805], [1.36, 1.651, 18.73], [6.227, 5.464, 18.438], [0.077, 9.295, 15.909], [5.964, 3.846, 16.509], [5.104, 3.85, 11.114], [2.968, 6.841, 14.024], [4.99, 2.149, 15.084], [10.008, 5.818, 18.431], [2.274, 1.834, 14.58], [7.735, 7.205, 14.342], [3.195, 5.495, 18.458], [1.874, 3.67, 16.765], [8.393, 7.956, 16.612]]}, "structure_after_r2SCAN": {"cell_angstrom": [10.5, 10.5, 30.0], "elements": "O Si Si Si O O O Si O O O O O O O Si O O Si Si O O Si O O Si O O Si O Si O Si O Si O O O Si O O O O O Si Si O O O Si O O O O Si O O Si O O O O O Si O Si O Si Si Si O O O O O Hf O Hf O O Hf Hf Hf Hf Hf O O O Hf O O O O Hf O Hf O O O O O O O O O O O O O Hf O Hf Hf O Hf Hf O O O O Hf Hf O O O Hf O O Hf O Hf Hf Hf O O O Hf O O O O Hf O O Nd Ba O O O Nd O Ba Nd O Ba O O Ba Nd O O O", "tags": "111010100110101011000100100011101000011111101111011010101000010100111010111121111111212121222221221212221222122122211111211122211122221122122121111111111111111111", "positions_angstrom": [[10.414, 4.724, 11.275], [7.53, 9.526, 10.455], [0.185, 9.139, 12.563], [6.634, 8.382, 7.694], [5.536, 0.687, 13.034], [3.826, 2.789, 9.009], [9.923, 1.648, 14.977], [9.465, 2.589, 8.462], [0.504, 2.255, 7.998], [8.968, 5.731, 13.294], [0.488, 8.173, 11.204], [0.215, 10.23, 7.956], [7.212, 8.531, 11.73], [9.564, 5.928, 6.275], [6.764, 0.423, 10.809], [0.152, 10.073, 6.32], [0.56, 2.428, 12.232], [7.574, 4.661, 11.39], [8.408, 1.641, 6.026], [4.251, 2.934, 7.47], [5.741, 6.997, 7.696], [1.679, 6.652, 16.554], [5.97, 5.375, 7.617], [7.142, 5.053, 6.554], [9.509, 8.582, 13.539], [5.689, 0.572, 6.288], [8.088, 7.968, 7.151], [10.138, 7.206, 8.585], [0.012, 1.371, 11.122], [5.524, 7.442, 13.361], [6.185, 5.015, 10.639], [8.391, 1.663, 7.66], [3.875, 2.948, 10.595], [6.766, 9.087, 9.137], [2.854, 0.858, 6.333], [1.548, 0.157, 5.661], [4.211, 0.313, 5.618], [1.259, 0.891, 10.174], [9.841, 7.833, 10.084], [1.568, 4.598, 13.41], [5.616, 6.549, 10.904], [7.845, 3.26, 15.479], [2.486, 3.633, 11.099], [4.683, 4.481, 7.17], [8.993, 5.428, 11.718], [2.691, 5.339, 16.81], [4.776, 9.218, 11.403], [9.458, 2.103, 10.062], [3.076, 2.492, 6.408], [5.599, 1.024, 14.591], [8.88, 6.713, 10.735], [6.43, 4.784, 9.053], [9.054, 9.272, 10.011], [9.149, 4.119, 8.066], [5.7, 7.904, 11.836], [2.651, 0.53, 7.943], [1.509, 9.224, 13.467], [9.586, 7.378, 7.052], [9.504, 0.503, 5.627], [8.792, 3.213, 5.627], [6.974, 1.133, 5.437], [4.164, 1.409, 11.073], [6.045, 9.573, 6.782], [5.277, 0.312, 11.523], [5.433, 1.809, 7.324], [8.686, 4.574, 6.572], [10.092, 0.096, 12.005], [8.431, 1.785, 15.512], [1.148, 3.949, 12.012], [1.196, 0.878, 8.577], [7.218, 0.734, 14.963], [10.424, 8.464, 6.155], [8.45, 1.233, 17.068], [8.331, 3.216, 20.729], [6.509, 3.21, 18.661], [8.046, 6.766, 17.912], [10.12, 1.853, 22.627], [3.045, 4.54, 20.271], [4.754, 5.734, 20.404], [8.192, 5.725, 20.018], [4.925, 1.78, 19.295], [9.997, 4.696, 20.136], [10.285, 9.656, 20.302], [6.559, 9.533, 20.415], [6.62, 5.632, 24.015], [1.389, 8.321, 20.743], [4.871, 9.584, 24.38], [4.983, 3.198, 20.84], [4.871, 8.216, 22.909], [1.289, 5.74, 20.094], [3.116, 4.382, 22.429], [6.62, 7.1, 22.621], [10.123, 4.381, 22.432], [10.119, 5.63, 24.018], [3.118, 1.852, 22.624], [3.693, 10.143, 17.06], [4.867, 4.335, 24.38], [1.372, 9.581, 24.381], [4.836, 8.331, 20.618], [10.119, 7.1, 22.625], [6.965, 0.601, 19.272], [1.372, 4.334, 24.392], [1.369, 1.523, 24.442], [8.37, 1.527, 24.441], [9.723, 0.836, 19.428], [8.366, 6.779, 24.439], [6.627, 4.379, 22.432], [4.871, 1.525, 24.434], [2.018, 0.506, 16.506], [4.87, 2.966, 22.908], [6.627, 9.629, 22.426], [8.365, 2.136, 18.955], [1.369, 8.215, 22.906], [1.369, 6.777, 24.439], [8.37, 8.218, 22.907], [1.238, 7.194, 18.649], [6.781, 8.245, 18.83], [1.427, 0.384, 20.51], [5.159, 1.048, 17.395], [2.954, 8.499, 18.641], [10.12, 0.378, 24.012], [3.037, 9.741, 20.357], [3.982, 5.368, 15.841], [7.693, 5.812, 16.18], [3.122, 7.101, 22.625], [6.622, 0.381, 24.011], [10.122, 9.63, 22.425], [0.051, 8.784, 18.489], [6.472, 4.646, 20.23], [8.432, 8.82, 20.812], [1.369, 2.968, 22.916], [8.372, 2.97, 22.914], [3.119, 0.377, 24.011], [8.375, 4.335, 24.39], [4.922, 8.453, 17.122], [9.881, 3.448, 18.554], [3.119, 5.63, 24.016], [6.623, 1.852, 22.621], [3.408, 3.154, 18.895], [4.872, 6.777, 24.442], [8.373, 9.584, 24.382], [4.8, 7.252, 18.803], [3.119, 9.629, 22.424], [1.316, 3.309, 20.699], [6.845, 9.942, 17.079], [10.064, 4.638, 15.575], [3.27, 0.569, 18.83], [4.746, 10.314, 15.27], [4.863, 0.329, 20.689], [1.35, 1.957, 18.705], [6.183, 5.791, 18.301], [0.007, 9.64, 15.808], [5.958, 4.149, 16.428], [5.056, 3.942, 11.109], [2.93, 7.021, 13.911], [5.045, 2.486, 14.925], [9.961, 6.142, 18.268], [2.334, 2.191, 14.585], [7.746, 7.378, 14.292], [3.184, 5.805, 18.358], [1.867, 3.953, 16.717], [8.295, 8.273, 16.468]]}, "notes_on_the_results": {"known_limit": "Where our DFT code holds a lanthanide's 4f shell in the core, it uses pslibrary's PAW files with an added f projector. That projector was set by agreement with VASP, so a repeat in VASP isn't wholly independent. "}, "run_times": ["melt and quench of 2 cells with the learned potential PET-MAD, 64 runs (162 atoms): 2,136 to 4,537 s each on 4 vCPUs (AMD EPYC, Intel Xeon).", "r²SCAN relaxation in our DFT code, 128 runs (162 atoms): 134 to 1,223 s each on 16 vCPUs (AMD EPYC, Intel Xeon).", "HSE06 single point in our DFT code, 4 runs (162 atoms): 414 to 756 s each on 16 vCPUs (AMD EPYC, Intel Xeon)."]}